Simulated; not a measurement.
{"formula": "C16H14INO", "space_group": "P2_1", "property": "band gap", "method": {"name": "HSE06, without phonons or spin–orbit coupling, but for the values that name the coupling", "program": "dft", "known_error": "In our tests on crystals of molecules or rare-gas atoms, HSE06's gap was 2 to 4.6 eV narrower than our G₀W₀'s and 3.8 narrower than one measured band gap, though 0.3 above one edge of absorption."}, "notes": ["The change that spin–orbit coupling makes to the gap is from HSE06 made self-consistent with it.", "Coordinates of k are in the reciprocal axes of the conventional cell."], "structure": {"cell": {"a": 7.119, "b": 9.226, "c": 10.822, "beta": 97.34}, "sites": [["C", "2a", 0.0027, 0, 0.3585], ["C", "2a", 0.0065, 0.5136, 0.4204], ["C", "2a", 0.043, 0.6041, 0.7333], ["C", "2a", 0.1184, 0.0366, 0.4842], ["C", "2a", 0.1204, 0.4965, 0.3479], ["C", "2a", 0.1374, 0.5598, 0.8475], ["C", "2a", 0.1398, 0.3198, 0.7669], ["C", "2a", 0.1844, 0.4145, 0.866], ["C", "2a", 0.2602, 0.486, 0.2664], ["C", "2a", 0.2929, 0.9362, 0.5072], ["C", "2a", 0.3151, 0.6113, 0.2068], ["C", "2a", 0.3511, 0.3544, 0.2475], ["C", "2a", 0.4367, 0.9619, 0.4167], ["C", "2a", 0.459, 0.6059, 0.1322], ["C", "2a", 0.4505, 0.9748, 0.8838], ["C", "2a", 0.4955, 0.3487, 0.1727], ["H", "2a", 0.0043, 0.7162, 0.7151], ["H", "2a", 0.1111, 0.243, 0.5359], ["H", "2a", 0.1716, 0.6378, 0.922], ["H", "2a", 0.1771, 0.2057, 0.7746], ["H", "2a", 0.2436, 0.8238, 0.5026], ["H", "2a", 0.2454, 0.7133, 0.2208], ["H", "2a", 0.2538, 0.3758, 0.9547], ["H", "2a", 0.3124, 0.2582, 0.2957], ["H", "2a", 0.3574, 0.9571, 0.6024], ["H", "2a", 0.3738, 0.9484, 0.3197], ["H", "2a", 0.4336, 0.7467, 0.8389], ["H", "2a", 0.4469, 0.3845, 0.5651], ["H", "2a", 0.4957, 0.0711, 0.4275], ["H", "2a", 0.5002, 0.7039, 0.0875], ["O", "2a", 0.1831, 0.1814, 0.4838], ["N", "2a", 0.0489, 0.3613, 0.6573], ["I", "2a", 0.2273, 0.9718, 0.9935]], "relaxed_in": "r²SCAN+rVV10", "starting_structure": "a measured one from the Crystallography Open Database"}, "values": {"band_gap_eV": 4.15, "gap_type": "indirect, but nearly direct", "valence_top_at": "zone-boundary point k = (0, 0, 0.5)", "conduction_bottom_at": "Γ", "least_direct_gap_eV": 4.17, "least_direct_gap_at": "Γ", "band_gap_with_spin_orbit_eV": 4.13, "least_direct_gap_with_spin_orbit_eV": 4.15}, "ground_state": {"method": "r²SCAN+rVV10", "program": "dft", "energy_above_hull_meV_per_atom": 274, "band_gap_eV": 3.4, "band_gap_with_spin_orbit_eV": 3.38, "magnetic_order": "none"}, "notes_on_the_results": {"notes": ["At their nearest, the two edges' k-points lie 0.29 Å⁻¹ apart."]}, "run_times": {"this_property": ["HSE06 single point with band energies (66 atoms, 12 k-points, bands at 6 k-points): 43 s on 32 vCPUs (Intel Xeon).", "HSE06 single point with band energies (66 atoms, 6 k-points, bands at 1 k-point): 54 s on 16 vCPUs (Intel Xeon).", "HSE06+SOC single point with band energies (66 atoms, 6 k-points, bands at 1 k-point): 2.3 min on 32 vCPUs (Intel Xeon).", "Together these used 1.9 vCPU-hours."]}}